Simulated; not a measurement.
{"formula": "Cd4TeSe3", "space_group": "Pmm2", "property": "point defect", "of": {"defect": "F on Se's site", "site": ["Se", "1d", 0.5, 0.5, 0.278]}, "method": {"name": "HSE06 supercell at one k-point, with the atoms held where r²SCAN+rVV10 left them after a search in PBEsol, and corrected for its size", "program": "VASP 6.6.1, with our DFT code for the band gap and the permittivities, and pydefect 0.10.1 for the correction", "known_error": "Twenty donors' levels were 0.13 eV from measured ones on average, but the eight deeper than 0.1 eV were 0.3 off and the worst 1.2."}, "notes": ["Charges from +1 to −1 were calculated, in a supercell of 48 atoms whose images lie 10.7 Å apart. There, at one mean-value k-point, away from Γ, VASP relaxed 14 defect structures with PBEsol, and then, with r²SCAN+rVV10, the best at each charge that the defect held. A relaxation stops, often at its first step in the second functional, once it is predicted to gain under 4 meV more in the first or 8 meV in the second, and that gain is counted. One that runs out of steps may have up to 50 meV left. The size correction (after Kumagai and Oba) uses a static permittivity of 10.1 to 10.2 by axis. Of two sites it is on the one that is lowest at a charge of +1, by 0.04 eV in PBEsol. Its other charges were started only there, and on another site its levels may differ.", "Only the nearest neighbours are listed, so longer bonds may be left out.", "A shallow level's depth isn't the hybrid's own, since the model takes its mass and permittivity from the study in r²SCAN.", "The remaining notes are on the crystal's structure and ground state.", "Without spin–orbit coupling, a narrow gap in r²SCAN+rVV10 of a compound of Sb, Te, Hg or Tl can be too wide as well as too narrow.", "With spin–orbit coupling a gap in r²SCAN+rVV10 is usually too narrow, so it needn't be nearer the real one than the gap without."], "structure": {"cell": {"a": 4.391, "b": 8.786, "c": 6.187}, "sites": [["Cd", "1a", 0, 0, 0], ["Cd", "1b", 0, 0.5, 0.038], ["Cd", "2h", 0.5, 0.2616, 0.5377], ["Te", "1c", 0.5, 0, 0.2792], ["Se", "1d", 0.5, 0.5, 0.278], ["Se", "2g", 0, 0.2585, 0.7789]], "relaxed_in": "r²SCAN+rVV10", "starting_structure": "a calculated one from the Materials Project"}, "values": {"host_band_gap_eV": 1.28, "stable_charges": [1, 0], "transition_levels": [{"charges": "+1/0", "above_valence_band_eV": 1.27, "below_conduction_band_eV": 0.01, "kind": "shallow donor"}]}, "ground_state": {"method": "r²SCAN+rVV10", "program": "our DFT code", "energy_above_hull_meV_per_atom": 8, "magnetic_order": "none"}, "notes_on_the_results": {"notes": ["VASP then ran HSE06 on four of the defect's structures and on the perfect cell, with the atoms held. Those are the states that were stable in r²SCAN or might become so, and the hybrid hasn't tested any other charge. The valence-band top is the perfect cell's highest level, moved by r²SCAN's step from its k-point to the true top, and the gap of 1.3 eV is HSE06's by our DFT code. These values leave out spin–orbit coupling, which narrows the ground state's gap by 0.12 eV.", "As the Fermi level rises through the gap, the defect's charge goes from +1 to 0. (+1/0) is shallow: no deeper state of its electron was found, and a hydrogen-like model with a calculated band mass of 0.11 free-electron masses binds it by roughly 0.014 eV. No negative state was found to be stable in the gap (though the crossing (+1/−1) lies only 0.26 eV inside the conduction band).", "Counting from the valence-band top, the study from r²SCAN+rVV10's energies, in the same gap, has (+1/0) shallow, about 0.014 eV from the conduction-band bottom by a hydrogen-like model.", "At a charge of +1, it has 3 Cd at 2.35 to 2.40 Å, where Se had 4 Cd at 2.65 Å (of which 1 Cd is now 3.91 Å away), and lies 0.6 Å off the site."]}, "run_times": {"this_property": ["Our DFT code, r²SCAN single point, 2 runs (8 atoms): 9 s (54 k-points) and 18 s (144 k-points) on 4 vCPUs (Intel Xeon 6975P-C).", "Our DFT code, r²SCAN single point with band energies, 3 runs (8 atoms): from 12 s (96 k-points, bands at 4 k-points) to 24 s (108 k-points, bands at 4 k-points) on 4 vCPUs, summing to 55 s.", "Our DFT code, HSE06 single point (8 atoms, 90 k-points): 1.7 min on 16 vCPUs (AMD EPYC).", "Our DFT code, r²SCAN DFPT Γ-point phonons, permittivity and Born charges with their ground state (8 atoms, 96 k-points, 350-point k-mesh for the density and further k-points of its own for the field's response): 2.7 min on 16 vCPUs (Intel Xeon).", "pydefect, finite-size charge corrections, 15 runs: 2 to 3 s each on 4 vCPUs (AMD EPYC), summing to 35 s.", "Its runs, timed or not, include those on the perfect crystal, and the semilocal search for the defect's structures."]}}